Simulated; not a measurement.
{"formula": "CuMn2S4", "space_group": "Fd-3m", "property": "magnetic moments under pressure", "method": {"name": "r²SCAN, from cells of slightly less and more volume with the shape and atoms relaxed, at 0 K", "program": "dft", "known_error": "In our tests of r²SCAN on three strongly magnetic metals, the net moment's fall with pressure was within 12% of the measured one in two of them, but three times too small in YFe₂, and in 29 crystals whose d ln m/d ln V was 1 or more, another meta-GGA found no magnetic order in half, and typically differed by a factor of two in the rest."}, "notes": ["The remaining notes are on the crystal's structure and ground state.", "Without a U, r²SCAN can turn an insulating sulfide or selenide with moments into a metal, as r²SCAN did GaV₄S₈ in our tests, though most such metals had no gap in HSE06 either.", "r²SCAN can give a metal moments that are too large, or that the real one lacks, and can choose the wrong order."], "values": {"log_moment_slope_with_log_volume": 0.83, "hydrostatic_bulk_modulus_GPa": 87.4}, "structure": {"origin_choice": 2, "cell": {"a": 9.895}, "sites": [["Cu", "8a", 0.125, 0.125, 0.125], ["Mn", "16d", 0.5, 0.5, 0.5], ["S", "32e", 0.2568, 0.2568, 0.2568]], "relaxed_in": "r²SCAN", "starting_structure": "a calculated one, made by putting other elements into a structure from the Materials Project or the Crystallography Open Database and relaxing it with the learned potential PET-OMat"}, "ground_state": {"method": "r²SCAN", "program": "dft", "energy_above_hull_meV_per_atom": 0, "magnetic_order": "ferromagnetic"}, "notes_on_the_results": {"notes": ["With 2% less and more volume (steps of 0.02 in ln V), and the shape and atoms relaxed, in the same magnetic order, the pressure changes by +1.83 and −1.67 GPa, which is a bulk modulus of 87.4 GPa.", "The integral of the spin density's size, which is 1.19 μB per atom, changes by −1.67% when squeezed and by +1.66% when stretched, so d ln m/d ln V is 0.83. The net moment changes by −0.002 and 0.000 μB per formula unit."]}, "run_times": {"this_property": ["r²SCAN relaxation in a fixed cell, 3 runs (14 atoms, 7×7×7 k-mesh, spin-polarised): from 12 s (2 steps) to 19 s (3 steps) on 16 vCPUs (AMD EPYC), summing to 45 s."]}}